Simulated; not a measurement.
{"formula": "MgPdCu2", "space_group": "P4/mmm", "property": "orbital make-up of the electronic states", "method": {"name": "r²SCAN, with Löwdin's projections of the states", "program": "our DFT code", "known_error": "In our tests on 61 crystals, our DFT code and VASP agreed within 0.05 eV on a centre and 1 point on a share nine times in ten, but another choice of orbitals often changes a share by 10 to 60% of itself, and typically moves a centre by 0.1 eV, or by 0.3 for an early metal's d and 0.7 for a metal's p."}, "notes": ["Our DFT code projects the states on free atoms' orbitals, made orthogonal by Löwdin's method, and our own script averages over energy, so counts and shares are approximate.", "A shell's centre is the mean energy of the middle 80% of its filled states, over all its element's atoms, and its marks are the means around their 10% and 90% points. Its count includes its share of the bonds, so a formally empty shell has one too.", "Energies are from the Fermi level, and states are counted down to −12 eV. A shell may have gaps between its marks, so its centre is a mean and needn't be a level. Weight in a distant band can pull a mark far out, and the centre too.", "Densities of states are of both spins, and are converged to about 5%, except beside narrow peaks and in dips. Those at the Fermi level are averaged over about 0.1 eV, so beside a steep edge they take in its tail."], "caution": "Some of these results are doubtful; see the notes after them.", "values": {"filled_shells": {"Pd 4d": {"electrons_per_atom": 9.6, "centre_eV": -3.44, "lower_mark_eV": -5.0, "upper_mark_eV": -1.8}, "Cu 3d": {"electrons_per_atom": 9.8, "centre_eV": -2.98, "lower_mark_eV": -4.3, "upper_mark_eV": -1.9}}, "states_at_the_fermi_level_per_eV_per_atom": 0.2, "mean_states_per_eV_per_atom_in_ranges_from_the_fermi_level": {"−1.5 to 0 eV": 0.33, "−0.3 to 0 eV": 0.2, "0 to 0.3 eV": 0.21, "0 to 1.5 eV": 0.29}, "shares_at_the_fermi_level_percent": {"Cu 3d": 13, "Pd 4d": 11, "the rest": 76}, "states_at_the_fermi_level_per_eV_per_atom_of_its_element": {"Pd 4d": 0.088, "Cu 3d": 0.054}}, "structure": {"cell": {"a": 3.741, "c": 3.869}, "sites": [["Mg", "1a", 0, 0, 0], ["Pd", "1c", 0.5, 0.5, 0], ["Cu", "2e", 0, 0.5, 0.5]], "relaxed_in": "r²SCAN", "starting_structure": "a calculated one from the Alexandria database"}, "ground_state": {"method": "r²SCAN", "program": "our DFT code", "energy_above_hull_meV_per_atom": 64, "magnetic_order": "none"}, "notes_on_the_results": {"notes": ["Within 1.5 eV of the Fermi level the density of states, per eV and atom and averaged over about 0.1 eV, is highest (0.82) at the lower end of that range. Within 1.5 eV of the Fermi level it is lowest (0.20) at −0.60 eV.", "The rest of the states lies in shells that aren't named, such as most elements' outer s, or in no orbital, as between the atoms. At the Fermi level it is so large that the named shells are a poor description. Most metals' empty p shells aren't projected on, so their neighbours' counts and shares take in part of that weight."]}, "run_times": {"this_property": ["Our DFT code, r²SCAN single point with density of states (4 atoms, 900 k-points, 5,508-point k-mesh for the density of states): 25 s on 4 vCPUs (AMD EPYC)."]}}